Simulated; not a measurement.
{"formula": "Sc2VPt9", "space_group": "P4/mmm", "property": "relaxed structure and formation energy", "method": {"name": "r²SCAN", "program": "our DFT code", "known_error": "On magnetic metals in our tests, it missed measured formation enthalpies by 0.08 eV per atom and volumes by 2% on average. Its competing phases and elements may have used any of our builds. Put on one zero, their energies agreed within 0.13 meV per atom in nine of ten, but about one magnetic run in fifty ended in another state."}, "notes": ["A learned potential took the relaxation's first steps, and DFT finished it. No distortion of lower symmetry was looked for, except any that an order of spins or orbitals brings, so the crystal may be unstable against one.", "The values with spin–orbit coupling rest on a further run, with no atom moved and the spins started along c. All the others leave it out. In our tests on six compounds, our DFT code and VASP differed by 0.01 eV per atom on average in the coupling's effect on the formation energy.", "The hull is built from a list of measured and predicted phases of these elements, in the same method. Most of those were relaxed by a learned potential and then loosely by DFT, which in a few left the potential's cell as it was.", "In our tests the cohesive energies of 22 transition metals missed by 0.4 eV per atom on average, and a compound carries its elements' errors in proportion.", "The states at the Fermi level are averaged over about 0.1 eV.", "A label such as Pt1 counts that element's sites, in the structure's order.", "The formation energy is relative to hcp Sc (ferromagnetic in r²SCAN, unlike the real metal; the moments lower that metal by about 40 meV per Sc atom), bcc V and fcc Pt.", "Our list of phases has no other structure of this formula, so none was compared.", "r²SCAN can give a metal moments that are too large, or that the real one lacks, and can choose the wrong order."], "caution": "Some of these results are doubtful; see the notes after them.", "values": {"formation_energy_eV_per_atom": -0.922, "energy_above_hull_meV_per_atom": 0, "cohesive_energy_eV_per_atom": 6.24, "band_gap_eV": 0.0, "states_at_fermi_level_per_eV_per_atom": 0.65, "unenhanced_sommerfeld_coefficient_mJ_per_K2_per_mol_of_atoms": 1.53, "density_g_per_cm3": 17.03, "volume_Å3_per_atom": 15.41, "magnetic_order": "ferromagnetic", "kind_of_order_is_decided_in_this_method": false, "net_moment_μB_per_formula_unit": 0.95, "formation_energy_with_spin_orbit_eV_per_atom": -0.898, "band_gap_with_spin_orbit_eV": 0.0, "states_at_fermi_level_with_spin_orbit_per_eV_per_atom": 0.65, "dimensions_of_bonding": 3, "is_polar": false, "nearest_neighbours_Å": {"Pt–Pt": 2.74, "V–Pt": 2.74, "Sc–Pt": 2.79}, "neighbours": {"Sc": "12 Pt (4 at 2.79, 4 at 2.80 and 4 at 2.85 Å) [cuboctahedron]", "V": "12 Pt (8 at 2.74 and 4 at 2.79 Å) [cuboctahedron]", "Pt1": "8 Pt at 2.74 Å and 4 V at 2.79 Å [cuboctahedron]", "Pt2": "8 Pt (4 at 2.79 and 4 at 2.82 Å) and 4 Sc at 2.80 Å [cuboctahedron]", "Pt3": "4 Sc at 2.79 Å and 8 Pt (4 at 2.82 and 4 at 2.83 Å) [cuboctahedron]", "Pt4": "2 V at 2.74 Å, 8 Pt (2 at 2.74, 4 at 2.79 and 2 at 2.83 Å) and 2 Sc at 2.85 Å [cuboctahedron]"}, "shortest_distances_of_other_pairs_Å": {"Sc–Sc": 3.94, "V–V": 3.94, "Sc–V": 3.96}, "lowest_mixture_of_other_formulas": [{"formula": "Sc3VPt12", "space_group": "P4/mmm", "share_of_atoms": 0.889, "formation_energy_eV_per_atom": -0.971, "structure_is_from": "Alexandria"}, {"formula": "VPt3", "space_group": "Pm-3m", "share_of_atoms": 0.111, "formation_energy_eV_per_atom": -0.524, "structure_is_from": "the Materials Project"}], "energy_above_that_mixture_meV_per_atom": -1}, "structure": {"cell": {"a": 3.943, "c": 11.896}, "sites": [["Sc", "2g", 0, 0, 0.3333], ["V", "1a", 0, 0, 0], ["Pt", "1c", 0.5, 0.5, 0], ["Pt", "2e", 0, 0.5, 0.5], ["Pt", "2h", 0.5, 0.5, 0.3302], ["Pt", "4i", 0, 0.5, 0.1599]], "relaxed_in": "r²SCAN", "before_relaxation": {"source": "a calculated one from the Alexandria database", "space_group": "P4/mmm", "cell": {"a": 3.974, "c": 11.958}, "sites": [["Sc", "2g", 0, 0, 0.334], ["V", "1a", 0, 0, 0], ["Pt", "1c", 0.5, 0.5, 0], ["Pt", "2e", 0, 0.5, 0.5], ["Pt", "2h", 0.5, 0.5, 0.3297], ["Pt", "4i", 0, 0.5, 0.1585]]}}, "notes_on_the_results": {"notes": ["The relaxed crystal is itself among the listed phases, one from Alexandria.", "The magnetic order is undecided, since the lowest states are too close to rank with confidence."]}, "run_times": {"relaxation_and_ground_state": ["The learned potential PET-OMat, first guess at the structure, which DFT may not use (12 atoms): 7 s on 4 vCPUs (AMD EPYC).", "Our DFT code, r²SCAN single point, 3 runs (12 atoms): from 14 s (256 k-points, light settings) to 24 s (256 k-points, spin-polarised, light settings) on 4 vCPUs (AMD EPYC), summing to 56 s.", "Our DFT code, r²SCAN single point, 9 runs (spin-polarised): from 16 s (24 atoms, 128 k-points, light settings) to 84 s (48 atoms, 64 k-points, light settings) on 16 vCPUs (AMD EPYC), summing to 4.8 min.", "Our DFT code, r²SCAN relaxation (12 atoms, 196 k-points, spin-polarised, 5 steps): 14 s on 16 vCPUs (AMD EPYC).", "Our DFT code, r²SCAN single point with band energies (12 atoms, 648 k-points, bands at 126 k-points, spin-polarised): 33 s on 16 vCPUs (AMD EPYC).", "Our DFT code, r²SCAN single point with density of states (12 atoms, 128 k-points, 1,024-point k-mesh for the density of states, spin-polarised): 25 s on 16 vCPUs (AMD EPYC).", "Our DFT code, r²SCAN+SOC single point with density of states (12 atoms, 128 k-points, 1,024-point k-mesh for the density of states): 54 s on 16 vCPUs (AMD EPYC).", "Together these used 1.9 vCPU-hours."]}}